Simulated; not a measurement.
{"reaction": "Ru(EtCp)2 + HF → Ru(EtCp)F + EtCpH", "what": "Exchange of EtCp in bis(ethylcyclopentadienyl)ruthenium with HF, in the gas", "ligands": {"EtCp": "ethylcyclopentadienyl"}, "about": "Each species is calculated as one uncharged molecule in vacuum, in its lowest form found, whatever its form in a real solid, liquid or vapour. Molecules are chosen to fill series, and some have never been made.", "series": ["Exchange of EtCp in M(EtCp)2 with HF, in the gas", "Exchange of EtCp in Ru(EtCp)2 with a co-reactant, in the gas"], "method": {"program": "The DFT code, in Gaussian basis sets, with all electrons and scalar relativity (X2C).", "structures": "Shapes, conformers and spins were searched with the learned potential OrbMol-v2. The lowest few of each spin were then relaxed in PBE0-D3(BJ), which also gave the harmonic vibrations. That used x2c-TZVPPall on C and H, and the energies' basis on other atoms.", "energies": "Single points on those structures, each with a search for lower electronic states, in x2c-TZVPPall (quadruple zeta from K on) with added diffuse functions, and with no counterpoise correction. Open shells are unrestricted, and so is a singlet where that lowers it. Each species has the spin that is lowest in ωB97M-V, which is the main method. ωB97M(2) is a double hybrid. Its second-order term can fail badly for a partly filled d shell, above all in the first row.", "CCSD(T)": "On restricted Hartree–Fock orbitals, in x2c-TZVPPall, plus MP2's change on going to x2c-QZVPPall with added diffuse functions. Hf to Hg instead have cc-pwCVTZ-PP and cc-pwCVQZ-PP, with core potentials. The valence is correlated, with any shells just under it, and the rest is frozen. It isn't extrapolated to a complete basis.", "thermal_terms": "An ideal gas at 1 bar, of rigid rotors with PBE0-D3(BJ)'s unscaled harmonic vibrations. The entropy of modes under about 100 cm⁻¹ is damped by Grimme's formula. Only one conformer counts, so entropies and free energies of floppy molecules are rough. All the methods share these terms, and the spin–orbit shift.", "charges_and_bond_orders": "Intrinsic charges and spin populations come from the DFT code's own form of intrinsic atomic orbitals, and bond orders are Wiberg–Mayer indices in similar orbitals.", "spin_orbit_coupling": "Its shift is that of self-consistent two-component PBE0, in a triple-zeta basis with spin–orbit core potentials on heavy atoms. A light degenerate radical has its first-order lowering instead, and a free F, Cl or Br atom has its hydride's shift plus that lowering (an atom's from the DFT code's built-in PBE atom)."}, "check_against_measurements": "This reaction counts as unchecked, as the check had too few cases like it. On 30 measured exchange enthalpies (nearly all the mean, per ligand, of replacing all of a centre's halides, methyls or hydrides with HF or water), ωB97M-V is off by a mean of 5 kJ/mol (11%), and passes the marks that were set beforehand.", "check_of_the_search": "Of 139 random reactions that were searched again, with 2.5 times the effort and other random starts, 0 of 263 species and 2 of 32 saddles came out over 4 kJ/mol lower. The largest fall in a barrier was 41 kJ/mol (13%). The reaction enthalpies moved by a mean of 0.1 kJ/mol (0.04%). That leaves out 1 whose repeat hadn't ended.", "products_less_reactants": {"enthalpy_at_298_K_kJ_per_mol": {"ωB97M-V": 248.4, "PBE0-D3(BJ)": 250.5, "r²SCAN-D4": 229.4, "ωB97M(2)": 276.3, "CCSD(T)": 266.5}, "agreement": "The 5 values agree on its sign. They span 47 kJ/mol, or 19% of ωB97M-V's.", "its_parts_kJ_per_mol": {"ωB97M-V electronic energy": 249.7, "spin–orbit shift": -0.4, "PBE0-D3(BJ) zero-point energy": 0.9, "heating to 298 K": -1.9}, "PBE0-D3(BJ)_entropy_at_298_K_J_per_mol_K": 79, "ωB97M-V_Gibbs_energy_at_1_bar_kJ_per_mol": {"298 K": 225, "500 K": 209, "700 K": 195}, "D3(BJ)_dispersion's_part_of_PBE0's_value_kJ_per_mol": 24.2}, "barrier": {"path": "One step, in the reactant's spin, in which one molecule of the co-reactant binds to the centre, and passes a hydrogen to the leaving ligand's donor atom. No other mechanism was searched, and one may be faster. Any complex of the two reactants isn't calculated here. Where a Lewis acid meets a base such as NH3 or H2O, the barrier from their complex can be higher by 100 kJ/mol or more.", "search": "It's the lowest found in 40 tries with the learned potential OrbMol-v2, refined in PBE0-D3(BJ). Only the potential's own saddle, which lies close by, was followed downhill to both sides.", "check_against_measurements": "This kind of step is unchecked, as the check had no such case. A check on 9 measured activation energies (of β-hydride elimination from alkyls of B, Al and Ga, and of the decay of SiH4, Si2H6 and GeH4) missed its marks, as only 5 gave a saddle in PBE0. With ωB97M-V added for such saddles, 9 of the same cases give one, and ωB97M-V is off by a mean of 10 kJ/mol (6.3%), and most on Si2H6, whose saddle lies under its products. Its changes between like molecules are 83% off, and too few are clear for a verdict.", "notes": ["In enthalpy the saddle lies below the separate products, so parting those takes more than this barrier."], "from_the_separate_reactants_to_the_saddle_without_tunnelling": {"enthalpy_at_298_K_kJ_per_mol": {"ωB97M-V": 174.9, "PBE0-D3(BJ)": 165.2, "r²SCAN-D4": 135.5, "ωB97M(2)": 185.0, "CCSD(T)": 187.6}, "agreement": "The 5 values agree on its sign. They span 52 kJ/mol, or 30% of ωB97M-V's.", "its_parts_kJ_per_mol": {"ωB97M-V electronic energy": 185.9, "spin–orbit shift": -0.3, "PBE0-D3(BJ) zero-point energy": -7.7, "heating to 298 K": -3.0}, "PBE0-D3(BJ)_entropy_at_298_K_J_per_mol_K": -122, "ωB97M-V_Gibbs_energy_at_1_bar_kJ_per_mol": {"298 K": 211, "500 K": 238, "700 K": 265}, "D3(BJ)_dispersion's_part_of_PBE0's_value_kJ_per_mol": -4.9}, "saddle_in_PBE0-D3(BJ)": {"imaginary_wavenumber_cm⁻¹": 973, "breaking": [{"bond": "F–H", "length_Å": 1.177, "order": 0.35}, {"bond": "Ru–C", "length_Å": 2.921, "order": 0.03}], "forming": [{"bond": "C–H", "length_Å": 1.346, "order": 0.43}, {"bond": "Ru–F", "length_Å": 2.148, "order": 0.24}], "moving_hydrogen's_intrinsic_charge_e": 0.34, "centre's_intrinsic_charge_e": 0.7, "atoms_Å": "Ru 0.000 0.000 0.000; C 2.106 -0.059 -0.113; C 1.671 -0.981 0.897; C 2.051 -0.930 2.340; C 0.951 -1.371 3.291; C 0.849 -1.950 0.258; C 0.748 -1.628 -1.130; C 1.532 -0.456 -1.359; H 2.761 0.784 0.051; H 2.938 -1.558 2.485; H 2.361 0.090 2.579; H 0.061 -0.754 3.158; H 1.279 -1.289 4.328; H 0.663 -2.409 3.117; H 0.326 -2.754 0.752; H 0.179 -2.168 -1.869; H 1.663 0.041 -2.308; C -2.338 1.726 0.296; C -1.579 1.826 1.513; C -2.119 1.698 2.896; C -3.049 0.509 3.103; C -0.237 2.029 1.189; C -0.113 2.180 -0.235; C -1.374 1.921 -0.780; H -3.379 2.019 0.216; H -1.283 1.645 3.598; H -2.660 2.621 3.137; H -2.540 -0.428 2.874; H -3.921 0.570 2.451; H -3.403 0.472 4.135; H 0.557 2.167 1.910; H 0.758 2.535 -0.764; H -1.626 1.982 -1.829; F -2.011 -0.716 0.243; H -2.429 0.383 0.293"}}, "rates": {"method": "Transition-state theory for this one path, with no tunnelling or recrossing, for a free precursor molecule in 100 Pa of the co-reactant. It's capped where the step or its reverse would outrun the collisions of hard spheres 5 Å across. Where the two bind by over about 90 kJ/mol, most of the precursor can be held as their complex, and reacts more slowly than this. It's the forward rate alone, in the high-pressure limit, so a small molecule at a reactor's pressure can be far slower, and a surface far faster. The rates aren't checked against measurements, and an error of 10 kJ/mol changes one 8-fold at 300 °C. The methods share their entropies, whose error can be tenfold too, and isn't in the spread.", "200 °C": {"log10_of_the_rate_per_s": {"ωB97M-V": -16.6, "PBE0-D3(BJ)": -16.9, "r²SCAN-D4": -14.6, "ωB97M(2)": -19.7, "CCSD(T)": -18.6}, "spread_across_methods_in_powers_of_ten": 5.2, "in_ωB97M-V": {"set_by": "the products' parting", "ΔH_kJ_per_mol": 246, "log10_of_the_prefactor_of_exp(−ΔH/RT)_per_s": 10.5}}, "300 °C": {"log10_of_the_rate_per_s": {"ωB97M-V": -12.5, "PBE0-D3(BJ)": -12.1, "r²SCAN-D4": -10.2, "ωB97M(2)": -14.5, "CCSD(T)": -13.7}, "spread_across_methods_in_powers_of_ten": 4.3, "in_ωB97M-V": {"set_by": "the saddle", "ΔH_kJ_per_mol": 175, "log10_of_the_prefactor_of_exp(−ΔH/RT)_per_s": 3.4}}, "400 °C": {"log10_of_the_rate_per_s": {"ωB97M-V": -10.1, "PBE0-D3(BJ)": -9.4, "r²SCAN-D4": -7.2, "ωB97M(2)": -10.9, "CCSD(T)": -11.1}, "spread_across_methods_in_powers_of_ten": 3.9, "in_ωB97M-V": {"set_by": "the saddle", "ΔH_kJ_per_mol": 175, "log10_of_the_prefactor_of_exp(−ΔH/RT)_per_s": 3.4}}}, "species": [{"species": "Ru(EtCp)2", "name": "bis(ethylcyclopentadienyl)ruthenium", "formula": "C14H18Ru", "spin": "singlet", "spins_tried": ["singlet", "triplet", "quintet"], "starts_relaxed": {"by the learned potential": 54, "by DFT, until clearly higher": 5}, "in_PBE0-D3(BJ)": {"bonds_to_the_centre": [{"ligand": "EtCp", "count": 2, "binds": "by 5 of its 5 possible donor atoms", "distances_Å": {"Ru–C": [2.169, 2.17, 2.171, 2.172, 2.181]}, "sum_of_those_bonds'_orders": 1.71, "ligand's_intrinsic_charge_e": -0.29}], "angles_degrees": {"EtCp–Ru–EtCp": [180]}, "centre's_charge_e": {"intrinsic": 0.57, "Bader": 0.61}, "dipole_moment_D": 0.52, "highest_filled_level_eV": -5.86, "orbital_gap_eV": 5.69, "zero_point_energy_kJ_per_mol": 742.2, "entropy_at_298_K_J_per_mol_K": 488, "strongest_harmonic_infrared_bands_[cm⁻¹,km/mol]": [[428, 24], [825, 49], [3027, 69], [3053, 46], [3128, 109]], "atoms_Å": "Ru 0.000 0.000 0.000; C 2.101 -0.539 0.054; C 1.407 -1.304 1.040; C 1.690 -1.350 2.506; C 2.319 -0.083 3.059; C 0.441 -2.095 0.348; C 0.542 -1.825 -1.046; C 1.571 -0.860 -1.227; H 2.897 0.163 0.246; H 0.759 -1.564 3.038; H 2.354 -2.199 2.707; H 3.302 0.098 2.621; H 2.449 -0.151 4.140; H 1.694 0.785 2.840; H -0.244 -2.790 0.809; H -0.054 -2.273 -1.825; H 1.894 -0.444 -2.169; C -2.095 0.506 0.251; C -1.359 1.044 1.350; C -1.585 0.773 2.802; C -2.197 -0.586 3.094; C -0.418 1.969 0.807; C -0.575 2.004 -0.608; C -1.615 1.096 -0.952; H -2.886 -0.224 0.319; H -0.633 0.873 3.330; H -2.237 1.557 3.206; H -1.585 -1.383 2.670; H -3.197 -0.672 2.666; H -2.284 -0.751 4.169; H 0.287 2.553 1.379; H -0.008 2.612 -1.295; H -1.976 0.891 -1.947"}}, {"species": "HF", "name": "hydrogen fluoride", "formula": "HF", "smiles": "F", "spin": "singlet"}, {"species": "Ru(EtCp)F", "name": "(ethylcyclopentadienyl)fluororuthenium", "formula": "C7H9FRu", "spin": "singlet", "spins_tried": ["singlet", "triplet", "quintet"], "starts_relaxed": {"by the learned potential": 46, "by DFT, until clearly higher": 5}, "in_PBE0-D3(BJ)": {"bonds_to_the_centre": [{"ligand": "EtCp", "count": 1, "binds": "by 5 of its 5 possible donor atoms", "distances_Å": {"Ru–C": [2.075, 2.076, 2.093, 2.123, 2.144]}, "sum_of_those_bonds'_orders": 2.54, "ligand's_intrinsic_charge_e": -0.03}, {"ligand": "F", "count": 1, "distances_Å": {"Ru–F": 1.903}, "bond_order": 0.56, "relaxed_force_constant_N_per_m": 317, "ligand's_intrinsic_charge_e": -0.62}], "angles_degrees": {"EtCp–Ru–F": [155]}, "centre's_charge_e": {"intrinsic": 0.65, "Bader": 0.79}, "dipole_moment_D": 3.61, "highest_filled_level_eV": -5.95, "orbital_gap_eV": 4.47, "zero_point_energy_kJ_per_mol": 375.6, "entropy_at_298_K_J_per_mol_K": 402, "strongest_harmonic_infrared_bands_[cm⁻¹,km/mol]": [[585, 103], [868, 37], [3029, 22], [3053, 20], [3128, 26]], "atoms_Å": "Ru 0.000 0.000 0.000; C 2.043 -0.247 -0.381; C 1.279 -1.285 -1.013; C 1.226 -1.571 -2.475; C -0.128 -2.060 -2.962; C 0.600 -1.986 0.040; C 0.960 -1.389 1.287; C 1.855 -0.324 1.026; H 2.644 0.486 -0.899; H 1.999 -2.314 -2.706; H 1.508 -0.662 -3.012; H -0.905 -1.329 -2.732; H -0.404 -3.007 -2.492; H -0.112 -2.222 -4.040; H -0.082 -2.813 -0.087; H 0.580 -1.674 2.256; H 2.270 0.349 1.760; F -1.530 0.704 -0.886"}}, {"species": "EtCpH", "name": "1-ethylcyclopentadiene", "formula": "C7H10", "smiles": "CCC1=CC=CC1", "spin": "singlet"}], "run_times": ["search over shapes, conformers and spins, with the learned potential OrbMol-v2, 4 runs (2 to 33 atoms): 10 to 311 s each on 4 vCPUs (AMD EPYC).", "PBE0-D3(BJ) relaxations and vibrations, in the DFT code (33 atoms): 688 s on 16 vCPUs (AMD EPYC).", "single points in four functionals, with PBE0's charges and bond orders, in the DFT code, 2 runs (33 to 35 atoms): 312 to 836 s each on 16 vCPUs (AMD EPYC).", "PBE0-D3(BJ) relaxations and vibrations, in the DFT code (2 atoms): 4 s on 4 vCPUs (AMD EPYC).", "single points in four functionals, with PBE0's charges and bond orders, in the DFT code (2 atoms): 9 s on 4 vCPUs (AMD EPYC).", "PBE0-D3(BJ) relaxations and vibrations, in the DFT code, 2 runs (17 to 18 atoms): 26 to 595 s each on 8 vCPUs (AMD EPYC).", "single points in four functionals, with PBE0's charges and bond orders, in the DFT code, 2 runs (17 to 18 atoms): 40 to 520 s each on 8 vCPUs (AMD EPYC).", "PBE0 single points without and with spin–orbit coupling, in the DFT code, 2 runs (33 to 35 atoms): 17 to 33 s each on 16 vCPUs (AMD EPYC).", "CCSD(T) in a triple-zeta basis, and MP2 in a quadruple-zeta one, in the DFT code (33 atoms): 142 s on one H200.", "PBE0 single points without and with spin–orbit coupling, in the DFT code, 2 runs (2 to 17 atoms): 3 to 6 s each on 4 vCPUs (AMD EPYC).", "CCSD(T) in a triple-zeta basis, and MP2 in a quadruple-zeta one, in the DFT code (2 atoms): 3 s on 4 vCPUs (AMD EPYC).", "PBE0 single points without and with spin–orbit coupling, in the DFT code (18 atoms): 16 s on 8 vCPUs (AMD EPYC).", "CCSD(T) in a triple-zeta basis, and MP2 in a quadruple-zeta one, in the DFT code, 2 runs (17 to 18 atoms): 94 to 645 s each on 16 vCPUs (AMD EPYC).", "search for the saddle point, with the learned potential OrbMol-v2 (35 atoms): 1,152 s on 4 vCPUs (AMD EPYC).", "PBE0-D3(BJ) saddle search and vibrations, in the DFT code (35 atoms): 386 s on 16 vCPUs (AMD EPYC).", "CCSD(T) in a triple-zeta basis, and MP2 in a quadruple-zeta one, in the DFT code (35 atoms): 208 s on one H100."]}